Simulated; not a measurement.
{"formula": "LaIrIn2Bi", "space_group": "P4/mmm", "property": "Bader charges", "method": {"name": "r²SCAN+rVV10, with Bader's analysis of the density", "program": "our DFT code", "known_error": "In our tests on over 100 crystals, our DFT code's and VASP's mean charges of an element differed by 0.01 e in the median, and by about 0.3 e at most, in perchlorates, where our DFT code's match a calculation with all the electrons."}, "notes": ["A Bader charge is not an oxidation state: in a salt it's usually smaller, and in an alloy it also counts how the atoms share the space.", "Our own script averages the atoms' charges, and gives any maximum of the density on a bond between two like atoms of a non-metal or metalloid to those atoms.", "Electrons between the atoms, as in an electride, count as an atom's unless the density has a maximum there.", "The values leave out spin–orbit coupling."], "caution": "The crystal's structure or ground state is in some doubt; see the notes after the results.", "values": {"mean_charges_e": {"La": 1.51, "Ir": -1.44, "In": 0.46, "Bi": -0.98}, "mean_basin_volumes_Å3": {"La": 23.7, "Ir": 25.4, "In": 24.5, "Bi": 45.3}}, "structure": {"cell": {"a": 5.136, "c": 5.435}, "sites": [["La", "1a", 0, 0, 0], ["Ir", "1b", 0, 0, 0.5], ["In", "2e", 0, 0.5, 0.5], ["Bi", "1c", 0.5, 0.5, 0]], "relaxed_in": "r²SCAN+rVV10", "starting_structure": "a calculated one from the Alexandria database"}, "ground_state": {"method": "r²SCAN+rVV10", "program": "our DFT code", "energy_above_hull_meV_per_atom": 134, "magnetic_order": "none"}, "notes_on_the_results": {"notes": ["The remaining notes are on the crystal's structure and ground state.", "Spin–orbit coupling takes the ground state's density of states at the Fermi level from 0.62 to 0.87 per eV per atom. So large a change may come from a sharp peak, and is then unreliable."]}, "run_times": {"this_property": ["Our DFT code, r²SCAN+rVV10 single point with Bader charges (5 atoms, 588 k-points): 19 s on 4 vCPUs (AMD EPYC)."]}}